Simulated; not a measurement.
{"formula": "Ba2AgBi3", "space_group": "Pmm2", "property": "orbital make-up of the electronic states", "method": {"name": "r²SCAN+rVV10, with Löwdin's projections of the states", "program": "our DFT code", "known_error": "In our tests on 61 crystals, our DFT code and VASP agreed within 0.05 eV on a centre and 1 point on a share nine times in ten, but another choice of orbitals often changes a share by 10 to 60% of itself, and typically moves a centre by 0.1 eV, or by 0.3 for an early metal's d and 0.7 for a metal's p."}, "notes": ["Our DFT code projects the states on free atoms' orbitals, made orthogonal by Löwdin's method, and our own script averages over energy, so counts and shares are approximate.", "A shell's centre is the mean energy of the middle 80% of its filled states, over all its element's atoms, and its marks are the means around their 10% and 90% points. Its count includes its share of the bonds, so a formally empty shell has one too.", "Energies are from the Fermi level, and states are counted down to −12 eV, or −17 for Ba 5p, Bi 6s and Bi 6p. A shell may have gaps between its marks, so its centre is a mean and needn't be a level. Weight in a distant band can pull a mark far out, and the centre too.", "Densities of states are of both spins, and are converged to about 5%, except beside narrow peaks and in dips. Those at the Fermi level are averaged over about 0.1 eV, so beside a steep edge they take in its tail.", "The rest of the states lies in shells that aren't named, such as most elements' outer s, or in no orbital, as between the atoms. Most metals' empty p shells aren't projected on, so their neighbours' counts and shares take in part of that weight.", "The empty d shell of Ba is projected on for the shares, and not for the counts.", "The d shell of Ba is wide enough to take in part of the neighbours' states, so its weight at the Fermi level can be too high.", "These states are calculated without spin–orbit coupling, which would split Ba 5p and Bi 6p."], "structure": {"cell": {"a": 4.838, "b": 5.027, "c": 9.024}, "sites": [["Ba", "1a", 0, 0, 0], ["Ba", "1b", 0, 0.5, 0.4907], ["Ag", "1c", 0.5, 0, 0.6733], ["Bi", "1c", 0.5, 0, 0.3621], ["Bi", "1d", 0.5, 0.5, 0.1563], ["Bi", "1d", 0.5, 0.5, 0.8053]], "relaxed_in": "r²SCAN+rVV10", "starting_structure": "a calculated one from the Alexandria database"}, "values": {"filled_shells": {"Ba 5p": {"electrons_per_atom": 6.0, "centre_eV": -14.34, "lower_mark_eV": -14.6, "upper_mark_eV": -14.0}, "Ag 4d": {"electrons_per_atom": 9.9, "centre_eV": -5.18, "lower_mark_eV": -5.5, "upper_mark_eV": -4.6}, "Bi 6s": {"electrons_per_atom": 1.9, "centre_eV": -10.95, "lower_mark_eV": -12.2, "upper_mark_eV": -7.2}, "Bi 6p": {"electrons_per_atom": 4.0, "centre_eV": -2.39, "lower_mark_eV": -5.4, "upper_mark_eV": -0.8}}, "states_at_the_fermi_level_per_eV_per_atom": 0.34, "mean_states_per_eV_per_atom_in_ranges_from_the_fermi_level": {"−1.5 to 0 eV": 0.5, "−0.3 to 0 eV": 0.27, "0 to 0.3 eV": 0.46, "0 to 1.5 eV": 0.52}, "shares_at_the_fermi_level_percent": {"Bi 6p": 55, "Ba 5d": 27, "Bi 6s": 5, "Ag 4d": 1, "the rest": 11}, "states_at_the_fermi_level_per_eV_per_atom_of_its_element": {"Ba 5d": 0.27, "Ag 4d": 0.029, "Bi 6s": 0.034, "Bi 6p": 0.37}}, "ground_state": {"method": "r²SCAN+rVV10", "program": "our DFT code", "energy_above_hull_meV_per_atom": 98, "magnetic_order": "none"}, "notes_on_the_results": {"notes": ["Within 1.5 eV of the Fermi level the density of states, per eV and atom and averaged over about 0.1 eV, is highest (0.92) at −1.05 eV. Within 1.5 eV of the Fermi level it is lowest (0.20) at −0.40 eV."]}, "run_times": {"this_property": ["Our DFT code, r²SCAN+rVV10 single point with density of states, 2 runs (6 atoms, 224 k-points, 1,456-point k-mesh for the density of states): 41 to 44 s each on 16 vCPUs (AMD EPYC).", "Of these, the runs added for the analysis of the shells (methods run: r²SCAN+rVV10) used 12 vCPU-minutes.", "Of these, the runs added for the analysis of the Fermi level (methods run: r²SCAN+rVV10) used 11 vCPU-minutes.", "A calculation may also rest on runs that weren't added for it."]}}